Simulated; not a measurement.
{"formula": "Sc3Au2Zn7", "space_group": "R-3m", "property": "Mössbauer parameters", "of": {"nucleus": "197Au"}, "method": {"name": "r²SCAN", "program": "dft", "known_error": "Those of linear gold(I) were 11 to 38% too small, and those of square-planar gold(III) up to 1.9 mm/s off, most of all where the measured one is near zero."}, "notes": ["Spin–orbit coupling is left out, which can move the gradients at and beside Au. In our tests it moved some heavy elements' by next to nothing, and Bi's in Bi₂Se₃ by over half.", "The line was fitted to shifts from −1.47 to +2.45 mm/s, so one outside that range may be further off."], "structure": {"cell": {"a": 5.217, "c": 25.565}, "sites": [["Sc", "3a", 0, 0, 0], ["Sc", "6c", 0, 0, 0.1453], ["Au", "6c", 0, 0, 0.3354], ["Zn", "3b", 0, 0, 0.5], ["Zn", "18h", 0.1629, 0.8371, 0.2467]], "relaxed_in": "r²SCAN", "starting_structure": "a calculated one from the Alexandria database"}, "values": {"sites": {"Au": {"isomer_shift_mm_per_s": null, "quadrupole_splitting_mm_per_s": -0.57, "Vzz_1e21_V_per_m2": -5.41, "asymmetry": 0, "Vzz_axis": "along c"}}}, "ground_state": {"method": "r²SCAN", "program": "dft", "energy_above_hull_meV_per_atom": 64, "magnetic_order": "none"}, "notes_on_the_results": {"notes": ["The parameters are for atoms at rest. Velocities are for the γ ray of 77.3 keV. The splitting has the sign of eQVzz, for the ground level's tabulated quadrupole moment Q of +547 mb (Stone, IAEA, INDC(NDS)-0833, 2021).", "At Au the isomer shift comes out as +3.09 mm/s.", "At Au, a coarser mesh of k-points changes the quadrupole splitting by 0.08 mm/s.", "By Löwdin's projections in the DFT code, Au's d orbitals hold 9.72 electrons, and dxy + dx²−y² − (dxz + dyz)/2 − dz² is −0.01, with z along the axis of Vzz. These counts move charge from anions to cations, so they compare only between sites with like neighbours, and to about 0.03 electron. A positive imbalance makes Vzz more positive, but uneven p orbitals, which aren't counted, often outweigh it.", "The isomer shift is against a source in Pt, from the density at the nucleus by a straight line that is fitted to the measured shifts of 12 sites. It misses those by nearly a fifth of their range, so the shift isn't given as a value."]}, "run_times": {"this_property": ["r²SCAN single point with electric field gradients (12 atoms, 864 k-points): 73 s on 4 vCPUs (Intel Xeon).", "r²SCAN single point with electric field gradients on a coarser k-mesh as a check (12 atoms, 500 k-points): 34 s on 4 vCPUs (Intel Xeon).", "r²SCAN single point (12 atoms, 500 k-points): 26 s on 4 vCPUs (AMD EPYC).", "Together these used 8.9 vCPU-minutes."]}}